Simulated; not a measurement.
{"formula": "CaVO3", "space_group": "P-1", "property": "infrared spectrum", "method": {"name": "PBEsol+U (U = 2.4 eV on V), from the harmonic vibrations at Γ and the Born charges", "program": "dft", "known_error": "In our tests of r²SCAN on 200 measured infrared and Raman lines of 41 crystals, half of the frequencies were within 1.6% and nine in ten within 7%, soft ones worst, but no intensity was compared with a measurement; none of those tests was on a magnet or was in PBEsol+U."}, "notes": ["By symmetry, the optical modes are 12Ag, seen in Raman spectra alone; and 15Au, seen in infrared spectra alone.", "Only a few kinds of bond are examined in naming a mode's motion, so it may also stretch others.", "The lines are at their harmonic, transverse frequencies. Stability away from Γ wasn't calculated. Intensities are areas, averaged over directions and for a mole of the formula as it's written. A relative one has the largest as 100, and is null where symmetry forbids the line. Only the main shares of the kinetic energy are given.", "The remaining notes are on the crystal's structure and ground state.", "r²SCAN+U can choose the wrong magnetic order, or give one to a crystal that really has none.", "A U can give moments to a compound with one d electron that really has none, as it does the metal SrVO₃, and VO₂, whose ions really pair."], "caution": "The crystal's structure or ground state is in some doubt; see the notes after the results.", "structure": {"cell": {"a": 5.226, "b": 5.306, "c": 5.38, "alpha": 119.33, "beta": 119.14, "gamma": 90.13}, "sites": [["Ca", "2i", 0.2472, 0.7602, 0.5033], ["V", "1a", 0, 0, 0], ["V", "1e", 0.5, 0.5, 0], ["O", "2i", 0.2311, 0.2106, 0.4999], ["O", "2i", 0.2317, 0.3303, 0.048], ["O", "2i", 0.2857, 0.7992, 0.9842]], "relaxed_in": "r²SCAN+U (U = 1 eV on V)", "starting_structure": "a calculated one from the Alexandria database"}, "values": {"infrared_active_lines": 15, "strongest_line_cm-1": null}, "ground_state": {"method": "r²SCAN+U", "program": "dft", "energy_above_hull_meV_per_atom": 11, "magnetic_order": "antiferromagnetic"}, "notes_on_the_results": {"notes": ["In r²SCAN+U the gap is under 0.3 eV, so the crystal was relaxed again in PBEsol+U, with a U of 2.4 eV on V. These results are for that crystal, and the structure that is given is the one from which it began. The new cell is 1.1% smaller, and its gap on the k-mesh is 0.18 eV. In PBEsol+U the least direct gap is only 0.26 eV, under our limit of 0.3 eV, below which the response to a field may not be converged. So the spectrum's numbers are only as calculated, and none but the number of lines counts as a value.", "The Born charges, as means over directions and each element's atoms, are 2.52 for Ca, 6.56 for V and −3.02 for O. A line's dipole needn't follow from the mean Born charges, since their principal values run from 5.13 to 8.54 for V and from −5.70 to −1.64 for O.", "The remaining notes are on the crystal's structure and ground state.", "The crystal lies 11 meV per atom above another structure of this formula, one from the Materials Project in space group P2_1/c."]}, "run_times": {"this_property": ["PBEsol+U single point, 4 runs (20 atoms, spin-polarised): from 9 s (24 k-points, light settings) to 17 s (36 k-points) on 4 vCPUs (Intel Xeon), summing to 55 s.", "PBEsol+U single point (20 atoms, 192 k-points, spin-polarised): 12 s on 16 vCPUs (AMD EPYC).", "PBEsol+U search for the lowest filling of the orbitals, 2 runs (20 atoms, 12 k-points, spin-polarised, light settings): 7 to 63 s each on 4 vCPUs (Intel Xeon).", "PBEsol+U relaxation, 2 runs (20 atoms, spin-polarised): 22 s (192 k-points, 2 steps) and 32 s (90 k-points, 9 steps) on 16 vCPUs (AMD EPYC).", "PBEsol+U single point with band energies, 2 runs (20 atoms, 192 k-points, spin-polarised): 20 s (bands at 285 k-points) and 28 s (bands at 81 k-points) on 16 vCPUs (AMD EPYC).", "PBEsol+U DFPT Γ-point phonons, permittivity and Born charges with their ground state (20 atoms, 192 k-points, 500-point k-mesh for the density and further k-points of its own for the field's response, spin-polarised): 9.2 min on 32 vCPUs (AMD EPYC).", "Together these used 5.5 vCPU-hours."]}}